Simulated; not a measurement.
{"formula": "MgV2O2F6", "space_group": "P1", "property": "dielectric response", "method": {"name": "r²SCAN+U (U = 1 eV on V) finite displacements for the vibrations and the Born charges, by forces and Berry phases, and HSE06 perturbation theory for the electronic permittivity, at 0 K, in its magnetic order", "program": "dft", "known_error": "In our tests of this method on magnetic insulators in which HSE06 gave a value, most of them with a U, the electronic permittivity was typically 5% from the measured one (12 crystals, whose mean errors reached 10%), and the static one typically 7% (15, many measured at room temperature, whose mean errors reached 21%)."}, "notes": ["Perturbation theory here doesn't take r²SCAN with spin, so the electronic permittivity is HSE06's, on the same structure.", "The indices and the reflectance, at normal incidence, hold well below the gap and above the vibrations, and the polarisability is by Clausius and Mossotti's relation. A single permittivity is a mean over directions, and the single index and the reflectance follow from the mean electronic permittivity. The principal indices are listed lowest first, and the birefringence is their spread.", "Tensors have x along a and y in the plane of a and b, and a Born tensor is that of the atom at its site's listed position, with a row for each direction of the field. An element's sites are numbered in the structure's order.", "The listed frequencies are harmonic, at Γ and transverse, with each degenerate set given once. Stability away from Γ wasn't calculated.", "The static permittivity is for a cell that keeps its shape, so it leaves out any part from a piezoelectric strain.", "The remaining notes are on the crystal's structure and ground state.", "In our tests on five chlorides and bromides, the gap in r²SCAN with a U was up to 1.5 eV too narrow. We have tested no fluoride, whose gap may be several eV too narrow.", "r²SCAN+U can choose the wrong magnetic order, or give one to a crystal that really has none.", "A U can give moments to a compound with one d electron that really has none, as it does the metal SrVO₃, and VO₂, whose ions really pair."], "caution": "Some of these results are doubtful; see the notes after them.", "values": {"static_permittivity": 6.27, "electronic_permittivity": 2.65, "ionic_permittivity": 3.62, "refractive_index": 1.63, "principal_refractive_indices": [1.479, 1.628, 1.76], "birefringence": 0.282, "reflectance_below_the_gap": 0.057, "electronic_polarisability_Å3_per_formula_unit": 12.7, "static_permittivity_tensor": [[8.03, -0.38, 0.03], [-0.38, 6.25, -0.35], [0.03, -0.35, 4.52]], "electronic_permittivity_tensor": [[3.1, -0.04, 0.02], [-0.04, 2.65, -0.01], [0.02, -0.01, 2.19]], "born_charges_e": [{"site": "Mg", "mean": 2.18, "tensor": [[1.9, 0.1, -0.07], [-0.03, 2.16, -0.09], [0, -0.01, 2.49]]}, {"site": "V1", "mean": 3.88, "tensor": [[4.38, -0.2, -0.09], [-0.66, 4.03, -0.35], [-0.19, 0.03, 3.22]]}, {"site": "V2", "mean": 3.78, "tensor": [[4.18, -0.28, 0.19], [0.29, 4.04, 0.16], [0.15, -0.13, 3.11]]}, {"site": "O1", "mean": -1.47, "tensor": [[-2.46, 1.5, -0.17], [0.84, -1.41, 0.12], [-0.08, 0.05, -0.53]]}, {"site": "O2", "mean": -1.45, "tensor": [[-2.44, -1.35, -0.01], [-0.81, -1.4, -0.02], [-0.06, -0.03, -0.5]]}, {"site": "F1", "mean": -1.05, "tensor": [[-0.58, 0, 0.1], [0.08, -0.88, 0.73], [-0.11, 0.45, -1.71]]}, {"site": "F2", "mean": -1.3, "tensor": [[-1.4, -0.8, 0.07], [-0.99, -1.85, 0.14], [0.04, 0.07, -0.67]]}, {"site": "F3", "mean": -0.99, "tensor": [[-0.59, -0.09, 0.02], [-0.09, -0.77, 0.38], [0.2, 0.21, -1.6]]}, {"site": "F4", "mean": -1.1, "tensor": [[-0.72, 0.2, 0.47], [0.31, -0.86, -0.68], [0.4, -0.42, -1.73]]}, {"site": "F5", "mean": -1.46, "tensor": [[-1.54, 1.01, -0.06], [1.29, -2.32, -0.06], [-0.02, -0.05, -0.53]]}, {"site": "F6", "mean": -1.02, "tensor": [[-0.74, -0.08, -0.44], [-0.23, -0.75, -0.33], [-0.33, -0.18, -1.57]]}], "infrared_active_frequencies_cm-1": [89, 109, 135, 153, 176, 190, 193, 201, 211, 249, 258, 268, 298, 309, 334, 342, 357, 389, 402, 427, 449, 453, 466, 479, 520, 527, 562, 589, 857, 935], "permittivity_that_each_adds": [0.14, 0.26, 0.05, 0.11, 0.04, 0.05, 0.03, 0.15, 0.03, 0.2, 0.16, 0.27, 0.23, 0.05, 0.05, 0.03, 0.15, 0.01, 0.03, 0.1, 0.16, 0.27, 0.21, 0.05, 0.14, 0.21, 0.11, 0.1, 0.18, 0.04], "other_optical_frequencies_cm-1": [], "highest_polar_longitudinal_frequency_cm-1": 963}, "structure": {"cell": {"a": 5.279, "b": 5.279, "c": 5.955, "alpha": 90.31, "beta": 64.75, "gamma": 88.13}, "sites": [["Mg", "1a", 0, 0, 0], ["V", "1a", 0.4322, 0.2797, 0.5536], ["V", "1a", 0.9186, 0.7265, 0.5587], ["O", "1a", 0.2083, 0.4686, 0.5047], ["O", "1a", 0.6855, 0.539, 0.5432], ["F", "1a", 0.1111, 0.8315, 0.2264], ["F", "1a", 0.218, 0.9677, 0.6163], ["F", "1a", 0.2441, 0.2865, 0.9076], ["F", "1a", 0.6629, 0.1695, 0.2228], ["F", "1a", 0.7104, 0.0454, 0.6263], ["F", "1a", 0.826, 0.7271, 0.9045]], "relaxed_in": "r²SCAN+U (U = 1 eV on V)", "starting_structure": "a calculated one from the Materials Project"}, "ground_state": {"method": "r²SCAN+U", "program": "dft", "energy_above_hull_meV_per_atom": 63, "magnetic_order": "ferromagnetic", "kind_of_order_is_decided_in_this_method": false}, "notes_on_the_results": {"notes": ["Of the 3.62 that the ions add to the mean permittivity, 0.27 comes from the vibration at 268 cm⁻¹ (kinetic energy 47% O, 35% F and 14% V). The lowest vibration that adds 0.1 or more is at 89 cm⁻¹ (71% F and 26% O), and adds 0.14. The polar vibrations' mean frequency, weighted by what each adds and taken over inverse squares, is 218 cm⁻¹.", "The lowest optical vibration's kinetic energy is 71% F and 26% O, and the highest one's 81% O and 16% V.", "Where the gap without exact exchange is narrow or closed, as it is here, HSE06's electronic permittivity can be far off.", "For comparison, the crystal was relaxed again and calculated wholly in PBEsol, with a U of 2.4 eV on V. Its volume there is 1.5% larger. Its gap on the k-mesh is then 1.14 eV. That gives a mean electronic permittivity of 3.18 and a static one of 7.13, with the lowest vibration at 68 cm⁻¹. That relaxation, and any run in PBEsol with phonons or Berry phases, count in this record's times, but not in its values.", "The remaining notes are on the crystal's structure and ground state.", "The magnetic order is undecided, since the lowest states are too close to rank with confidence."]}, "run_times": {"this_property": ["r²SCAN+U finite-difference Γ-point phonons with their ground state (11 atoms, 150 k-points, spin-polarised): 8.9 min on 16 vCPUs (Intel Xeon).", "r²SCAN+U single point with Berry-phase polarisation, 67 runs (11 atoms, 7×7×7 k-mesh, spin-polarised): 18 to 90 s each on 16 vCPUs, summing to 41 min.", "HSE06 single point (11 atoms, 60 k-points, spin-polarised): 2.8 min on 16 vCPUs (Intel Xeon).", "HSE06 DFPT permittivity and Born charges with their ground state (11 atoms, 60 k-points, further k-points of its own for the field's response, spin-polarised): 2.6 min on 32 vCPUs (AMD EPYC).", "PBEsol+U single point, 4 runs (11 atoms, spin-polarised): from 9 s (36 k-points, light settings) to 16 s (72 k-points) on 4 vCPUs (Intel Xeon), summing to 50 s.", "PBEsol+U single point (11 atoms, 252 k-points, spin-polarised): 21 s on 16 vCPUs (Intel Xeon).", "PBEsol+U search for the lowest filling of the orbitals, 2 runs (11 atoms, 3×3×3 k-mesh, spin-polarised, light settings): 11 to 26 s each on 4 vCPUs (Intel Xeon).", "PBEsol+U relaxation (11 atoms, 72 k-points, spin-polarised, 7 steps): 18 s on 16 vCPUs (Intel Xeon).", "PBEsol+U single point with band energies, 3 runs (11 atoms, 252 k-points, spin-polarised): from 23 s (bands at 45 k-points) to 69 s (bands at 204 k-points) on 16 vCPUs (Intel Xeon), summing to 2.1 min.", "PBEsol+U DFPT Γ-point phonons, permittivity and Born charges with their ground state (11 atoms, 150 k-points, further k-points of its own for the field's response, spin-polarised): 2.1 min on 16 vCPUs (Intel Xeon).", "Together these used 17 vCPU-hours."]}}